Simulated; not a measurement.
{"series": "the reactions of one O vacancy (at O253, a vacancy of O) in a stack of amorphous Al₂O₃ on β-Ga₂O₃(-201), by the reagent", "what_changes": "the reagent", "about": "These values are gathered from the members' own records, and the series may have further members that aren't given here. A pair of members is compared in the methods that have both. The methods disagree on it if two put it in opposite orders, each by more than any stated margin, and it's otherwise too close to tell if one is within that margin. Signs are counted likewise. A percentage is null where the mean size is within the margin. Agreement between methods doesn't show that they're right.", "quantities": [{"quantity": "the barrier from the start, in eV", "methods_and_checks": [{"for": ["H that leaves", "a proton that strips its H"], "about": "Plane-wave PAW DFT, with waves that fade out about a cutoff of 510 eV and end at 561, the one k-point (¼, ¼, ¼) and 0.01 eV of Gaussian smearing. A learned potential proposed each route, and r²SCAN and HSE06 each relaxed its ends and its elastic band, unless a member's note says otherwise. The other hybrids are single points on HSE06's path, and the other functionals on r²SCAN's. Each member has its own lowest route, so the partner atoms can differ, as well as what the series changes. A route has a start and an end. Each is this route's own local minimum, with the reactants or the products side by side, and their lowest form can lie well under it. Against 10 measured activation energies of H₂'s reaction with dangling bonds and of the H's loss, with zero-point terms, HSE06 was 0.35 eV off on average (16% of their size). That missed our marks, but beat predicting no change between like cases. The others' mean misses were: HISS 0.36 eV (17%), r²SCAN 0.39 eV (18%). At the Si and Ge of a channel, its barriers counted from H₂ in the gas were on average 0.33 eV too low (21%), and its energies to free an H atom 0.48 eV too high (18%). Some of the measured barriers count from H₂ dissolved in the oxide, which could move that first error by 0.1 eV (6%) either way. Those are all in Si, SiGe, SiC or SiO₂, and no other material's, passivant's or step's energy was checked. On amorphous Al₂O₃ on β-Ga₂O₃(-201): The Al₂O₃ has partly ordered, following the crystal, with its O in five planes, so it is no true glass, though its band edges are taken as the glass's."}, {"for": ["H₂"], "about": "Plane-wave PAW DFT, with waves that fade out about a cutoff of 510 eV and end at 561, the one k-point (¼, ¼, ¼) and 0.01 eV of Gaussian smearing. A learned potential proposed each route, and r²SCAN and HSE06 each relaxed its ends and its elastic band, unless a member's note says otherwise. The other hybrids are single points on HSE06's path, and the other functionals on r²SCAN's. Each member has its own lowest route, so the partner atoms can differ, as well as what the series changes. A route has a start and an end. Each is this route's own local minimum, with the reactants or the products side by side, and their lowest form can lie well under it. A site alone was relaxed once from the clean stack's structure, with no search for lower forms. Against 10 measured activation energies of H₂'s reaction with dangling bonds and of the H's loss, with zero-point terms, HSE06 was 0.35 eV off on average (16% of their size). That missed our marks, but beat predicting no change between like cases. The others' mean misses were: HISS 0.36 eV (17%), r²SCAN 0.39 eV (18%). At the Si and Ge of a channel, its barriers counted from H₂ in the gas were on average 0.33 eV too low (21%), and its energies to free an H atom 0.48 eV too high (18%). Some of the measured barriers count from H₂ dissolved in the oxide, which could move that first error by 0.1 eV (6%) either way. Those are all in Si, SiGe, SiC or SiO₂, and no other material's, passivant's or step's energy was checked. On amorphous Al₂O₃ on β-Ga₂O₃(-201): The Al₂O₃ has partly ordered, following the crystal, with its O in five planes, so it is no true glass, though its band edges are taken as the glass's."}], "members": [{"member": "H that leaves", "note": "The step is H in the O vacancy → the vacancy + H on a nearby anion, in a cell of charge +1. In r²SCAN the end lies under 0.03 eV below the top, and so is hardly a minimum. In r²SCAN another route's end, with the products placed otherwise, lies 0.07 eV under this one's, so the barrier from there is that much higher.", "HSE06": 2.11, "HISS": 2.38, "r²SCAN": 2.19}, {"member": "H₂", "note": "The step is the O vacancy + H₂ → 2 H on its cations.", "HSE06": 0.41, "HISS": 0.42, "r²SCAN": 0.37, "r²SCAN+rVV10": 0.39, "RPBE": 0.47}, {"member": "a proton that strips its H", "note": "The step is H in the O vacancy + H on a nearby anion → the vacancy + H₂, in a cell of charge +2. In r²SCAN another route's start, with the reactants placed otherwise, lies 0.29 eV under this one's, so the barrier from there is that much higher. In r²SCAN another route's end, with the products placed otherwise, lies 0.06 eV under this one's, so the barrier from there is that much higher. The two paths differ in whether O136–Al161 changes, so some of the functionals' spread may come from that.", "HSE06": 0.48, "HISS": 0.51, "r²SCAN": 0.41}], "agreement": {"margin": 0.05, "all methods": {"on_each_member's_sign": {"agree": 3, "disagree": 0}, "on_each_pair's_order": {"agree": 2, "disagree": 0, "too_close_to_tell": 1}}, "HISS against HSE06": {"on_each_member's_sign": {"agree": 3, "disagree": 0}, "on_each_pair's_order": {"agree": 3, "disagree": 0}, "mean_difference": 0.103, "mean_absolute_difference_as_percent_of_the_mean_size": 10.3, "mean_absolute_difference_in_changes_between_members_as_percent_of_their_mean_size": 15.3}, "r²SCAN against HSE06": {"on_each_member's_sign": {"agree": 3, "disagree": 0}, "on_each_pair's_order": {"agree": 2, "disagree": 0, "too_close_to_tell": 1}, "mean_difference": -0.01, "mean_absolute_difference_as_percent_of_the_mean_size": 6.3, "mean_absolute_difference_in_changes_between_members_as_percent_of_their_mean_size": 8.8}}}, {"quantity": "the reverse barrier, in eV", "methods_and_checks": [{"for": ["H that leaves", "a proton that strips its H"], "about": "Plane-wave PAW DFT, with waves that fade out about a cutoff of 510 eV and end at 561, the one k-point (¼, ¼, ¼) and 0.01 eV of Gaussian smearing. A learned potential proposed each route, and r²SCAN and HSE06 each relaxed its ends and its elastic band, unless a member's note says otherwise. The other hybrids are single points on HSE06's path, and the other functionals on r²SCAN's. Each member has its own lowest route, so the partner atoms can differ, as well as what the series changes. A route has a start and an end. Each is this route's own local minimum, with the reactants or the products side by side, and their lowest form can lie well under it. Against 10 measured activation energies of H₂'s reaction with dangling bonds and of the H's loss, with zero-point terms, HSE06 was 0.35 eV off on average (16% of their size). That missed our marks, but beat predicting no change between like cases. The others' mean misses were: HISS 0.36 eV (17%), r²SCAN 0.39 eV (18%). At the Si and Ge of a channel, its barriers counted from H₂ in the gas were on average 0.33 eV too low (21%), and its energies to free an H atom 0.48 eV too high (18%). Some of the measured barriers count from H₂ dissolved in the oxide, which could move that first error by 0.1 eV (6%) either way. Those are all in Si, SiGe, SiC or SiO₂, and no other material's, passivant's or step's energy was checked. On amorphous Al₂O₃ on β-Ga₂O₃(-201): The Al₂O₃ has partly ordered, following the crystal, with its O in five planes, so it is no true glass, though its band edges are taken as the glass's."}, {"for": ["H₂"], "about": "Plane-wave PAW DFT, with waves that fade out about a cutoff of 510 eV and end at 561, the one k-point (¼, ¼, ¼) and 0.01 eV of Gaussian smearing. A learned potential proposed each route, and r²SCAN and HSE06 each relaxed its ends and its elastic band, unless a member's note says otherwise. The other hybrids are single points on HSE06's path, and the other functionals on r²SCAN's. Each member has its own lowest route, so the partner atoms can differ, as well as what the series changes. A route has a start and an end. Each is this route's own local minimum, with the reactants or the products side by side, and their lowest form can lie well under it. A site alone was relaxed once from the clean stack's structure, with no search for lower forms. Against 10 measured activation energies of H₂'s reaction with dangling bonds and of the H's loss, with zero-point terms, HSE06 was 0.35 eV off on average (16% of their size). That missed our marks, but beat predicting no change between like cases. The others' mean misses were: HISS 0.36 eV (17%), r²SCAN 0.39 eV (18%). At the Si and Ge of a channel, its barriers counted from H₂ in the gas were on average 0.33 eV too low (21%), and its energies to free an H atom 0.48 eV too high (18%). Some of the measured barriers count from H₂ dissolved in the oxide, which could move that first error by 0.1 eV (6%) either way. Those are all in Si, SiGe, SiC or SiO₂, and no other material's, passivant's or step's energy was checked. On amorphous Al₂O₃ on β-Ga₂O₃(-201): The Al₂O₃ has partly ordered, following the crystal, with its O in five planes, so it is no true glass, though its band edges are taken as the glass's."}], "members": [{"member": "H that leaves", "note": "The step is H in the O vacancy → the vacancy + H on a nearby anion, in a cell of charge +1. In r²SCAN the end lies under 0.03 eV below the top, and so is hardly a minimum. In r²SCAN another route's end, with the products placed otherwise, lies 0.07 eV under this one's, so the barrier from there is that much higher.", "HSE06": 0.08, "HISS": 0.1, "r²SCAN": 0.02}, {"member": "H₂", "note": "The step is the O vacancy + H₂ → 2 H on its cations.", "HSE06": 2.56, "HISS": 2.81, "r²SCAN": 2.62, "r²SCAN+rVV10": 2.59, "RPBE": 2.33}, {"member": "a proton that strips its H", "note": "The step is H in the O vacancy + H on a nearby anion → the vacancy + H₂, in a cell of charge +2. In r²SCAN another route's start, with the reactants placed otherwise, lies 0.29 eV under this one's, so the barrier from there is that much higher. In r²SCAN another route's end, with the products placed otherwise, lies 0.06 eV under this one's, so the barrier from there is that much higher. The two paths differ in whether O136–Al161 changes, so some of the functionals' spread may come from that.", "HSE06": 0.26, "HISS": 0.26, "r²SCAN": 0.13}], "agreement": {"margin": 0.05, "all methods": {"on_each_member's_sign": {"agree": 2, "disagree": 0, "too_close_to_tell": 1}, "on_each_pair's_order": {"agree": 3, "disagree": 0}}, "HISS against HSE06": {"on_each_member's_sign": {"agree": 3, "disagree": 0}, "on_each_pair's_order": {"agree": 3, "disagree": 0}, "mean_difference": 0.09, "mean_absolute_difference_as_percent_of_the_mean_size": 9.3, "mean_absolute_difference_in_changes_between_members_as_percent_of_their_mean_size": 10.1}, "r²SCAN against HSE06": {"on_each_member's_sign": {"agree": 2, "disagree": 0, "too_close_to_tell": 1}, "on_each_pair's_order": {"agree": 3, "disagree": 0}, "mean_difference": -0.0433, "mean_absolute_difference_as_percent_of_the_mean_size": 8.6, "mean_absolute_difference_in_changes_between_members_as_percent_of_their_mean_size": 7.7}}}, {"quantity": "the reaction energy, in eV", "methods_and_checks": [{"for": ["H that leaves", "a proton that strips its H"], "about": "Plane-wave PAW DFT, with waves that fade out about a cutoff of 510 eV and end at 561, the one k-point (¼, ¼, ¼) and 0.01 eV of Gaussian smearing. A learned potential proposed each route, and r²SCAN and HSE06 each relaxed its ends and its elastic band, unless a member's note says otherwise. The other hybrids are single points on HSE06's path, and the other functionals on r²SCAN's. Each member has its own lowest route, so the partner atoms can differ, as well as what the series changes. A route has a start and an end. Each is this route's own local minimum, with the reactants or the products side by side, and their lowest form can lie well under it. Against 10 measured activation energies of H₂'s reaction with dangling bonds and of the H's loss, with zero-point terms, HSE06 was 0.35 eV off on average (16% of their size). That missed our marks, but beat predicting no change between like cases. The others' mean misses were: HISS 0.36 eV (17%), r²SCAN 0.39 eV (18%). At the Si and Ge of a channel, its barriers counted from H₂ in the gas were on average 0.33 eV too low (21%), and its energies to free an H atom 0.48 eV too high (18%). Some of the measured barriers count from H₂ dissolved in the oxide, which could move that first error by 0.1 eV (6%) either way. Those are all in Si, SiGe, SiC or SiO₂, and no other material's, passivant's or step's energy was checked. On amorphous Al₂O₃ on β-Ga₂O₃(-201): The Al₂O₃ has partly ordered, following the crystal, with its O in five planes, so it is no true glass, though its band edges are taken as the glass's."}, {"for": ["H₂"], "about": "Plane-wave PAW DFT, with waves that fade out about a cutoff of 510 eV and end at 561, the one k-point (¼, ¼, ¼) and 0.01 eV of Gaussian smearing. A learned potential proposed each route, and r²SCAN and HSE06 each relaxed its ends and its elastic band, unless a member's note says otherwise. The other hybrids are single points on HSE06's path, and the other functionals on r²SCAN's. Each member has its own lowest route, so the partner atoms can differ, as well as what the series changes. A route has a start and an end. Each is this route's own local minimum, with the reactants or the products side by side, and their lowest form can lie well under it. A site alone was relaxed once from the clean stack's structure, with no search for lower forms. Against 10 measured activation energies of H₂'s reaction with dangling bonds and of the H's loss, with zero-point terms, HSE06 was 0.35 eV off on average (16% of their size). That missed our marks, but beat predicting no change between like cases. The others' mean misses were: HISS 0.36 eV (17%), r²SCAN 0.39 eV (18%). At the Si and Ge of a channel, its barriers counted from H₂ in the gas were on average 0.33 eV too low (21%), and its energies to free an H atom 0.48 eV too high (18%). Some of the measured barriers count from H₂ dissolved in the oxide, which could move that first error by 0.1 eV (6%) either way. Those are all in Si, SiGe, SiC or SiO₂, and no other material's, passivant's or step's energy was checked. On amorphous Al₂O₃ on β-Ga₂O₃(-201): The Al₂O₃ has partly ordered, following the crystal, with its O in five planes, so it is no true glass, though its band edges are taken as the glass's."}], "members": [{"member": "H that leaves", "note": "The step is H in the O vacancy → the vacancy + H on a nearby anion, in a cell of charge +1. In r²SCAN the end lies under 0.03 eV below the top, and so is hardly a minimum. In r²SCAN another route's end, with the products placed otherwise, lies 0.07 eV under this one's, so the barrier from there is that much higher.", "HSE06": 2.03, "HISS": 2.28, "r²SCAN": 2.17}, {"member": "H₂", "note": "The step is the O vacancy + H₂ → 2 H on its cations.", "HSE06": -2.16, "HISS": -2.39, "r²SCAN": -2.25, "r²SCAN+rVV10": -2.2, "RPBE": -1.87}, {"member": "a proton that strips its H", "note": "The step is H in the O vacancy + H on a nearby anion → the vacancy + H₂, in a cell of charge +2. In r²SCAN another route's start, with the reactants placed otherwise, lies 0.29 eV under this one's, so the barrier from there is that much higher. In r²SCAN another route's end, with the products placed otherwise, lies 0.06 eV under this one's, so the barrier from there is that much higher. The two paths differ in whether O136–Al161 changes, so some of the functionals' spread may come from that.", "HSE06": 0.22, "HISS": 0.25, "r²SCAN": 0.28}], "agreement": {"margin": 0.05, "all methods": {"on_each_member's_sign": {"agree": 3, "disagree": 0}, "on_each_pair's_order": {"agree": 3, "disagree": 0}}, "HISS against HSE06": {"on_each_member's_sign": {"agree": 3, "disagree": 0}, "on_each_pair's_order": {"agree": 3, "disagree": 0}, "mean_difference": 0.0167, "mean_absolute_difference_as_percent_of_the_mean_size": 11.6, "mean_absolute_difference_in_changes_between_members_as_percent_of_their_mean_size": 11.5}, "r²SCAN against HSE06": {"on_each_member's_sign": {"agree": 3, "disagree": 0}, "on_each_pair's_order": {"agree": 3, "disagree": 0}, "mean_difference": 0.0367, "mean_absolute_difference_as_percent_of_the_mean_size": 6.6, "mean_absolute_difference_in_changes_between_members_as_percent_of_their_mean_size": 5.5}}}]}